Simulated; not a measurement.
{"formula": "Pd3Ag4Au", "space_group": "Immm", "property": "orbital make-up of the electronic states", "method": {"name": "r²SCAN, with Löwdin's projections of the states", "program": "our DFT code", "known_error": "In our tests on 61 crystals, our DFT code and VASP agreed within 0.05 eV on a centre and 1 point on a share nine times in ten, but another choice of orbitals often changes a share by 10 to 60% of itself, and typically moves a centre by 0.1 eV, or by 0.3 for an early metal's d and 0.7 for a metal's p."}, "notes": ["Our DFT code projects the states on free atoms' orbitals, made orthogonal by Löwdin's method, and our own script averages over energy, so counts and shares are approximate.", "A shell's centre is the mean energy of the middle 80% of its filled states, over all its element's atoms, and its marks are the means around their 10% and 90% points. Its count includes its share of the bonds, so a formally empty shell has one too.", "Energies are from the Fermi level, and states are counted down to −12 eV. A shell may have gaps between its marks, so its centre is a mean and needn't be a level. Weight in a distant band can pull a mark far out, and the centre too.", "Densities of states are of both spins, and are converged to about 5%, except beside narrow peaks and in dips. Those at the Fermi level are averaged over about 0.1 eV, so beside a steep edge they take in its tail.", "These states are calculated without spin–orbit coupling, which would split Au 5d."], "caution": "Some of these results are doubtful; see the notes after them.", "values": {"filled_shells": {"Pd 4d": {"electrons_per_atom": 9.5, "centre_eV": -2.09, "lower_mark_eV": -4.5, "upper_mark_eV": -0.8}, "Ag 4d": {"electrons_per_atom": 9.9, "centre_eV": -4.47, "lower_mark_eV": -5.8, "upper_mark_eV": -2.6}, "Au 5d": {"electrons_per_atom": 9.8, "centre_eV": -4.1, "lower_mark_eV": -5.8, "upper_mark_eV": -2.0}}, "states_at_the_fermi_level_per_eV_per_atom": 0.3, "mean_states_per_eV_per_atom_in_ranges_from_the_fermi_level": {"−1.5 to 0 eV": 1.08, "−0.3 to 0 eV": 0.38, "0 to 0.3 eV": 0.29, "0 to 1.5 eV": 0.28}, "shares_at_the_fermi_level_percent": {"Pd 4d": 49, "Ag 4d": 5, "Au 5d": 4, "the rest": 42}, "states_at_the_fermi_level_per_eV_per_atom_of_its_element": {"Pd 4d": 0.39, "Ag 4d": 0.032, "Au 5d": 0.086}}, "structure": {"cell": {"a": 3.042, "b": 4.647, "c": 18.594}, "sites": [["Pd", "2a", 0, 0, 0], ["Pd", "4i", 0, 0, 0.2487], ["Ag", "4j", 0.5, 0, 0.1254], ["Ag", "4j", 0.5, 0, 0.372], ["Au", "2c", 0.5, 0.5, 0]], "relaxed_in": "r²SCAN", "starting_structure": "a calculated one from the Alexandria database"}, "ground_state": {"method": "r²SCAN", "program": "our DFT code", "energy_above_hull_meV_per_atom": 46, "magnetic_order": "none"}, "notes_on_the_results": {"notes": ["Within 1.5 eV of the Fermi level the density of states, per eV and atom and averaged over about 0.1 eV, is highest (1.99) at the lower end of that range. Within 1.5 eV of the Fermi level it is lowest (0.26) at +0.70 eV.", "The rest of the states lies in shells that aren't named, such as most elements' outer s, or in no orbital, as between the atoms. At the Fermi level it is so large that the named shells are a poor description. Most metals' empty p shells aren't projected on, so their neighbours' counts and shares take in part of that weight."]}, "run_times": {"this_property": ["Our DFT code, r²SCAN single point with density of states (8 atoms, 12×12×12 k-mesh, 22×22×22 k-mesh for the density of states): 2.1 min on 16 vCPUs (AMD EPYC)."]}}